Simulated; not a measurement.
{"material": "Re₃B on 4H-SiC(000-1)", "family": "contacts to silicon carbide", "design": {"semiconductor": "4H-SiC", "face": "(000-1)", "contact": "Re3B"}, "name": "Re₃B on 4H-SiC(000-1)", "semiconductor": "4H-SiC", "semiconductor_face": "(000-1)", "contact": "Re3B", "contact_structure": "relaxed from COD 1511311", "contact_space_group": "Cmcm", "spin": "none, so any magnetic order is left out", "terminating_element": null, "segregated_element": null, "method": "Periodic cells of alternating semiconductor and contact, each with two interfaces and its own orientation of the contact, which takes the strain. The learned potential PET-MAD chose each cell's endings and arrangement. Our DFT code then relaxed all but the semiconductor's middle in r²SCAN (PAW, 480 eV). A barrier joins r²SCAN's Fermi level to the bulk's HSE06 band edges through the electrostatic potential in that middle, with spin–orbit coupling in the valence edge. It is the named face's, and the interface energy is the mean of that face's and the opposite one's. The interface energy is against the bulk semiconductor and the strained contact, whose strain energy is the learned potential's, at the chemical potentials given, which are in the middle of any range that is left free, and against the pure element for any added atoms. That with no reservoir has each cell at the potentials that favour it least, of those that the two crystals allow. A relaxation has settled once its forces are under 0.12 eV/Å and the next step promises under 0.03 eV, or once they are under 0.35 eV/Å and two steps have gained under 0.03 eV.", "check_against_measurements": {"summary": "This method failed its comparison with measurements on such contacts. Against 8 published barriers of cleanly laid or reacted contacts on bare 6H-SiC, it was 0.39 eV off (root mean square), and 0.18 eV too high on average. Seven more, on oxygen-covered 3C-SiC, were 0.71 eV too low. Over all 15, the difference between two contacts was 0.51 eV off, which is worse than the 0.41 eV of predicting none, and had the right sign in only 12 of 23 pairs that differ by 0.2 eV or more. Most compounds, and interface energies, are unchecked. The calculated gaps are 0.11 to 0.14 eV under the measured ones in Hara's thesis (Kyoto University). So these values are this method's, and aren't known to be a real contact's.", "properties": {}}, "notes": ["with one cell, the barrier is that of the arrangement found, and another search could give a different one", "on this polar face the barrier is rough, as the potential's slope in the semiconductor's middle is followed in a straight line to the face", "every interface is clean and at 0 K; the search lets the outer 3 to 4 Å of each crystal mix, which for a reactive metal can take up most or all of the contact, as that may be only 11 Å thick", "the search is short and can miss the lowest arrangement, and the barriers have no image lowering or band bending", "the k-mesh is shifted to leave out the zone's centre, so states at a band's very edge aren't sampled; a negative barrier means that the Fermi level lies in the band, and its size is rough", "VASP supplied the band edges' small steps from the k-mesh to the true extrema, and the spin–orbit shift", "the search could add or remove outer atoms, so the element that meets the contact needn't be the one that usually ends this face"], "electron_barrier_eV": 1.45, "hole_barrier_eV": 1.68, "hse06_band_gap_eV": 3.14, "interface_energy_J_per_m2": 2.62, "interface_energy_with_no_reservoir_J_per_m2": 3.03, "values_are": "means over the cells", "cells_without_a_result": 0, "barrier_standard_error_eV": 0.27, "barrier_standard_error_is": "from the 0.27 eV by which such a contact's cells usually scatter", "chemical_potentials_against_the_elements_eV": {"Si": -0.36, "C": -0.36, "Re": -0.15, "B": -0.45}, "cells": [{"contact_face": "(001)", "contact_strains_percent": [0.9, -4.0], "area_angstrom2": 65.5, "formula": "C72B20Re59Si81", "electron_barrier_eV": 1.45, "hole_barrier_eV": 1.68, "interface_energy_J_per_m2": 2.62, "rough_electron_barrier_at_the_opposite_face_eV": 1.09, "k_mesh": [4, 4, 1], "largest_force_eV_per_angstrom": 0.077, "relaxation_settled": true, "thickest_mixed_layer_angstrom": 0.3, "contact_atoms": 79, "contact_atoms_over_3.6_angstrom_from_the_semiconductors": 49, "structure_from_the_learned_potential": {"lattice_angstrom": [[-3.076, 5.327, 0.0], [-7.689, -7.991, 0.0], [3.854, 3.128, 39.752]], "species": ["Re", "Re", "Re", "Re", "Re", "B", "B", "B", "B", "B", "Re", "Re", "Re", "Re", "Re", "Si", "Re", "Re", "Re", "Re", "Si", "Si", "Si", "Si", "Si", "Si", "Si", "Si", "C", "C", "C", "C", "C", "C", "C", "C", "Si", "Si", "Si", "Si", "Si", "Si", "Si", "Si", "C", "C", "C", "C", "C", "C", "C", "C", "Si", "Si", "Si", "Si", "Si", "Si", "Si", "Si", "C", "C", "C", "C", "C", "C", "C", "C", "Si", "Si", "Si", "Si", "Si", "Si", "Si", "Si", "C", "C", "C", "C", "C", "C", "C", "C", "Si", "Si", "Si", "Si", "Si", "Si", "Si", "Si", "C", "C", "C", "C", "C", "C", "C", "C", "Si", "Si", "Si", "Si", "Si", "Si", "Si", "Si", "C", "C", "C", "C", "C", "C", "C", "C", "Si", "Si", "Si", "Si", "Si", "Si", "Si", "Si", "C", "C", "C", "C", "C", "C", "C", "C", "Si", "Si", "Si", "Si", "Si", "Si", "Si", "Si", "C", "C", "C", "C", "C", "C", "C", "C", "Si", "Si", "Si", "Si", "Si", "Si", "Si", "Si", "C", "C", "C", "C", "C", "C", "C", "C", "Si", "Si", "Si", "Si", "Si", "Si", "Si", "Si", "Re", "Re", "Re", "Re", "Re", "Re", "Re", "Re", "Re", "Re", "B", "B", "B", "B", "B", "Re", "Re", "Re", "Re", "Re", "Re", "Re", "Re", "Re", "Re", "B", "B", "B", "B", "B", "Re", "Re", "Re", "Re", "Re", "Re", "Re", "Re", "Re", "Re", "Re", "Re", "Re", "Re", "Re", "B", "B", "B", "B", "B", "Re", "Re", "Re", "Re", "Re", "Re", "Re", "Re", "Re", "Re"], "cartesian_positions_angstrom": [[-6.452, -4.377, -14.919], [-7.389, -7.032, -14.893], [-5.55, -1.703, -14.912], [-3.667, 3.63, -14.857], [-4.604, 0.94, -14.861], [-8.777, -0.756, -13.709], [-4.74, -3.342, -13.69], [-9.782, -3.336, -13.531], [-3.937, -0.762, -13.54], [-3.043, 1.934, -13.504], [-6.759, 0.138, -13.366], [-8.678, -5.252, -13.307], [-1.831, 0.08, -13.294], [-2.662, -2.545, -13.288], [-7.68, -2.554, -13.262], [-6.185, -4.406, -12.486], [-5.306, -1.856, -12.271], [-7.049, -6.97, -12.231], [-4.391, 0.817, -12.128], [-3.376, 3.592, -12.103], [-7.7, -2.676, -10.629], [-9.138, -5.366, -10.542], [-6.174, 0.011, -10.486], [-2.993, -0.043, -10.374], [-4.672, 2.65, -10.297], [-6.175, -5.263, -10.299], [-4.501, -2.701, -10.263], [-0.104, -0.014, -10.222], [-6.16, -1.781, -9.887], [-9.23, -1.77, -9.854], [-7.721, -4.384, -9.781], [-3.062, 3.514, -9.758], [-4.624, 0.861, -9.763], [-4.583, -4.466, -9.724], [-1.576, 0.924, -9.685], [-3.042, -1.769, -9.64], [-6.145, -1.782, -7.937], [-7.704, -4.411, -7.9], [-9.235, -1.773, -7.906], [-4.61, 0.872, -7.872], [-3.074, 3.541, -7.868], [-4.597, -4.453, -7.845], [-1.551, 0.914, -7.828], [-3.06, -1.769, -7.792], [-7.686, -0.911, -7.285], [-6.148, -3.545, -7.283], [-9.239, -3.539, -7.269], [-7.683, -6.192, -7.269], [-4.626, -0.893, -7.253], [-3.093, 1.78, -7.232], [-6.14, 1.766, -7.236], [-1.521, -0.873, -7.228], [-7.683, -6.204, -5.36], [-6.151, -3.546, -5.368], [-4.623, -0.889, -5.348], [-9.23, -3.546, -5.359], [-7.689, -0.898, -5.364], [-6.148, 1.77, -5.341], [-1.529, -0.881, -5.336], [-3.081, 1.779, -5.338], [-9.228, -1.774, -4.729], [-4.617, -4.445, -4.735], [-3.076, -1.775, -4.726], [-7.689, -4.431, -4.734], [-6.155, -1.778, -4.726], [-4.614, 0.884, -4.715], [-3.072, 3.554, -4.718], [-1.534, 0.897, -4.724], [-9.227, -1.776, -2.832], [-4.614, -4.44, -2.832], [-3.076, -1.776, -2.832], [-7.69, -4.44, -2.832], [-6.152, -1.776, -2.832], [-4.614, 0.888, -2.832], [-3.076, 3.552, -2.832], [-1.538, 0.888, -2.832], [-7.69, -2.664, -2.209], [-6.152, 0.0, -2.209], [-4.614, 2.664, -2.209], [-6.152, -5.327, -2.209], [-4.614, -2.664, -2.209], [-3.076, 0.0, -2.209], [-1.538, 2.664, -2.209], [0.0, 0.0, -2.209], [-7.69, -2.664, -0.315], [-6.152, 0.0, -0.315], [-4.614, 2.664, -0.315], [-6.152, -5.327, -0.315], [-4.614, -2.664, -0.315], [-3.076, 0.0, -0.315], [-1.538, 2.664, -0.315], [0.0, 0.0, -0.315], [-9.227, -1.776, 0.315], [-4.614, -4.44, 0.315], [-3.076, -1.776, 0.315], [-7.69, -4.44, 0.315], [-6.152, -1.776, 0.315], [-4.614, 0.888, 0.315], [-3.076, 3.552, 0.315], [-1.538, 0.888, 0.315], [-9.227, -1.776, 2.203], [-4.614, -4.44, 2.203], [-3.076, -1.776, 2.203], [-7.69, -4.44, 2.203], [-6.152, -1.776, 2.203], [-4.614, 0.888, 2.203], [-3.076, 3.552, 2.203], [-1.538, 0.888, 2.203], [-7.69, -6.215, 2.826], [-6.152, -3.552, 2.826], [-4.614, -0.888, 2.826], [-9.227, -3.552, 2.826], [-7.69, -0.888, 2.826], [-6.152, 1.776, 2.826], [-1.538, -0.888, 2.826], [-3.076, 1.776, 2.826], [-7.689, -6.218, 4.713], [-6.148, -3.548, 4.724], [-4.613, -0.886, 4.726], [-9.228, -3.553, 4.719], [-7.686, -0.885, 4.728], [-6.154, 1.775, 4.726], [-1.543, -0.893, 4.717], [-3.078, 1.773, 4.719], [-9.228, -1.774, 5.346], [-4.616, -4.435, 5.369], [-3.081, -1.78, 5.361], [-7.685, -4.444, 5.342], [-6.144, -1.773, 5.369], [-4.615, 0.89, 5.363], [-3.082, 3.549, 5.345], [-1.538, 0.881, 5.342], [-7.681, -4.451, 7.222], [-1.533, 0.872, 7.222], [-9.228, -1.778, 7.228], [-3.086, 3.549, 7.227], [-3.085, -1.785, 7.253], [-4.616, 0.896, 7.255], [-4.618, -4.432, 7.265], [-6.141, -1.772, 7.266], [-1.542, 2.654, 7.808], [-7.692, -2.671, 7.824], [-3.072, -0.01, 7.861], [-10.756, -2.674, 7.861], [-6.16, 0.018, 7.885], [-4.626, 2.674, 7.888], [-6.147, -5.339, 7.893], [-4.606, -2.669, 7.945], [-1.544, 2.654, 9.667], [-7.703, -2.676, 9.686], [-3.049, -0.007, 9.746], [-10.741, -2.692, 9.764], [-6.165, 0.042, 9.779], [-4.637, 2.684, 9.798], [-6.157, -5.359, 9.811], [-4.607, -2.661, 9.892], [-6.187, -1.75, 10.3], [-7.713, -4.442, 10.309], [-1.49, 0.9, 10.319], [-4.584, 0.897, 10.344], [-3.075, 3.515, 10.356], [-9.214, -1.835, 10.414], [-4.647, -4.456, 10.538], [-3.075, -1.733, 10.54], [-6.523, -1.539, 12.07], [-8.081, -4.341, 12.131], [-4.199, 0.864, 12.159], [-1.559, 1.12, 12.179], [-2.886, 3.324, 12.241], [-8.968, -1.955, 12.364], [-4.959, -4.82, 12.519], [-3.009, -1.394, 12.538], [-6.514, -3.151, 13.798], [-7.279, -5.852, 13.815], [-5.437, -0.388, 13.829], [-0.744, -0.413, 13.872], [-4.664, 2.365, 13.932], [-4.101, -2.273, 15.031], [-4.932, -4.954, 15.102], [-8.952, -2.33, 15.139], [-2.24, 3.044, 15.15], [-3.146, 0.422, 15.17], [-7.838, -4.18, 15.197], [-6.879, -1.494, 15.195], [-5.964, 1.209, 15.236], [-1.061, 1.227, 15.27], [-2.024, -1.419, 15.381], [-7.202, -5.783, 16.561], [-6.301, -3.14, 16.557], [-5.394, -0.462, 16.588], [-3.498, 4.89, 16.602], [-4.44, 2.22, 16.629], [-2.096, 1.552, 17.452], [-8.859, -3.801, 17.447], [-3.055, -1.12, 17.429], [-7.942, -1.138, 17.429], [-3.947, -3.779, 17.42], [-5.461, 2.538, 18.74], [-1.462, -0.132, 18.731], [-6.395, -0.122, 18.734], [-8.208, -5.458, 18.753], [-7.298, -2.796, 18.732], [-7.072, -7.302, 18.937], [-6.149, -4.639, 18.925], [-3.382, 3.354, 18.949], [-5.24, -1.977, 18.924], [-4.318, 0.68, 18.942], [-1.863, 1.478, 20.184], [-8.625, -3.841, 20.184], [-2.791, -1.183, 20.17], [-7.713, -1.185, 20.175], [-3.716, -3.842, 20.176], [-4.266, 2.146, 21.289], [-0.256, -0.5, 21.294], [-5.187, -0.518, 21.307], [-7.021, -5.834, 21.308], [-6.101, -3.174, 21.313], [-0.653, 1.103, 22.741], [-7.415, -4.24, 22.76], [-1.557, -1.574, 22.734], [-6.491, -1.573, 22.764], [-5.59, 1.084, 22.738], [-3.669, -2.381, 22.537], [-2.742, 0.27, 22.519], [-4.597, -5.054, 22.542], [-1.81, 2.952, 22.522], [-8.574, -2.38, 22.548], [-4.003, 2.078, 24.018], [0.019, -0.561, 24.038], [-4.94, -0.571, 24.077], [-6.767, -5.905, 24.089], [-5.865, -3.238, 24.084]]}, "structure_relaxed_in_r2scan": {"lattice_angstrom": [[-3.076, 5.327, 0.0], [-7.689, -7.991, 0.0], [3.908, 3.102, 39.802]], "species": ["Re", "Re", "Re", "Re", "Re", "B", "B", "B", "B", "B", "Re", "Re", "Re", "Re", "Re", "Si", "Re", "Re", "Re", "Re", "Si", "Si", "Si", "Si", "Si", "Si", "Si", "Si", "C", "C", "C", "C", "C", "C", "C", "C", "Si", "Si", "Si", "Si", "Si", "Si", "Si", "Si", "C", "C", "C", "C", "C", "C", "C", "C", "Si", "Si", "Si", "Si", "Si", "Si", "Si", "Si", "C", "C", "C", "C", "C", "C", "C", "C", "Si", "Si", "Si", "Si", "Si", "Si", "Si", "Si", "C", "C", "C", "C", "C", "C", "C", "C", "Si", "Si", "Si", "Si", "Si", "Si", "Si", "Si", "C", "C", "C", "C", "C", "C", "C", "C", "Si", "Si", "Si", "Si", "Si", "Si", "Si", "Si", "C", "C", "C", "C", "C", "C", "C", "C", "Si", "Si", "Si", "Si", "Si", "Si", "Si", "Si", "C", "C", "C", "C", "C", "C", "C", "C", "Si", "Si", "Si", "Si", "Si", "Si", "Si", "Si", "C", "C", "C", "C", "C", "C", "C", "C", "Si", "Si", "Si", "Si", "Si", "Si", "Si", "Si", "C", "C", "C", "C", "C", "C", "C", "C", "Si", "Si", "Si", "Si", "Si", "Si", "Si", "Si", "Re", "Re", "Re", "Re", "Re", "Re", "Re", "Re", "Re", "Re", "B", "B", "B", "B", "B", "Re", "Re", "Re", "Re", "Re", "Re", "Re", "Re", "Re", "Re", "B", "B", "B", "B", "B", "Re", "Re", "Re", "Re", "Re", "Re", "Re", "Re", "Re", "Re", "Re", "Re", "Re", "Re", "Re", "B", "B", "B", "B", "B", "Re", "Re", "Re", "Re", "Re", "Re", "Re", "Re", "Re", "Re"], "cartesian_positions_angstrom": [[-6.476, -4.371, -14.97], [-7.438, -7.04, -14.935], [-5.61, -1.695, -14.946], [-3.695, 3.614, -14.89], [-4.623, 0.939, -14.894], [-8.787, -0.784, -13.766], [-4.727, -3.325, -13.8], [-9.763, -3.344, -13.615], [-3.94, -0.785, -13.641], [-3.06, 1.923, -13.556], [-6.814, 0.171, -13.396], [-8.673, -5.263, -13.354], [-1.862, 0.08, -13.359], [-2.656, -2.552, -13.322], [-7.658, -2.546, -13.279], [-6.251, -4.444, -12.511], [-5.274, -1.854, -12.352], [-7.11, -6.97, -12.328], [-4.438, 0.783, -12.19], [-3.386, 3.591, -12.183], [-7.706, -2.668, -10.618], [-9.166, -5.376, -10.55], [-6.162, -0.024, -10.474], [-3.003, -0.062, -10.403], [-4.647, 2.643, -10.324], [-6.175, -5.274, -10.319], [-4.505, -2.712, -10.307], [-0.077, -0.006, -10.258], [-6.152, -1.808, -9.856], [-9.218, -1.767, -9.818], [-7.727, -4.395, -9.781], [-3.053, 3.519, -9.768], [-4.612, 0.85, -9.776], [-4.579, -4.478, -9.731], [-1.578, 0.91, -9.696], [-3.039, -1.789, -9.656], [-6.147, -1.79, -7.925], [-7.71, -4.416, -7.902], [-9.234, -1.773, -7.892], [-4.61, 0.873, -7.879], [-3.079, 3.544, -7.876], [-4.597, -4.457, -7.854], [-1.555, 0.908, -7.839], [-3.056, -1.775, -7.81], [-7.685, -0.909, -7.264], [-6.149, -3.556, -7.272], [-9.243, -3.543, -7.257], [-7.69, -6.197, -7.257], [-4.622, -0.897, -7.254], [-3.095, 1.781, -7.232], [-6.141, 1.761, -7.235], [-1.523, -0.876, -7.224], [-7.691, -6.207, -5.358], [-6.154, -3.552, -5.367], [-4.621, -0.891, -5.355], [-9.234, -3.548, -5.357], [-7.688, -0.897, -5.36], [-6.15, 1.77, -5.346], [-1.535, -0.884, -5.341], [-3.087, 1.777, -5.342], [-9.229, -1.772, -4.726], [-4.616, -4.442, -4.728], [-3.078, -1.776, -4.721], [-7.692, -4.433, -4.728], [-6.151, -1.78, -4.724], [-4.617, 0.882, -4.715], [-3.077, 3.553, -4.716], [-1.541, 0.894, -4.721], [-9.227, -1.776, -2.832], [-4.614, -4.44, -2.832], [-3.076, -1.776, -2.832], [-7.69, -4.44, -2.832], [-6.152, -1.776, -2.832], [-4.614, 0.888, -2.832], [-3.076, 3.552, -2.832], [-1.538, 0.888, -2.832], [-7.69, -2.664, -2.209], [-6.152, 0.0, -2.209], [-4.614, 2.664, -2.209], [-6.152, -5.327, -2.209], [-4.614, -2.664, -2.209], [-3.076, 0.0, -2.209], [-1.538, 2.664, -2.209], [0.0, 0.0, -2.209], [-7.69, -2.664, -0.315], [-6.152, 0.0, -0.315], [-4.614, 2.664, -0.315], [-6.152, -5.327, -0.315], [-4.614, -2.664, -0.315], [-3.076, 0.0, -0.315], [-1.538, 2.664, -0.315], [0.0, 0.0, -0.315], [-9.227, -1.776, 0.315], [-4.614, -4.44, 0.315], [-3.076, -1.776, 0.315], [-7.69, -4.44, 0.315], [-6.152, -1.776, 0.315], [-4.614, 0.888, 0.315], [-3.076, 3.552, 0.315], [-1.538, 0.888, 0.315], [-9.227, -1.776, 2.203], [-4.614, -4.44, 2.203], [-3.076, -1.776, 2.203], [-7.69, -4.44, 2.203], [-6.152, -1.776, 2.203], [-4.614, 0.888, 2.203], [-3.076, 3.552, 2.203], [-1.538, 0.888, 2.203], [-7.69, -6.215, 2.826], [-6.152, -3.552, 2.826], [-4.614, -0.888, 2.826], [-9.227, -3.552, 2.826], [-7.69, -0.888, 2.826], [-6.152, 1.776, 2.826], [-1.538, -0.888, 2.826], [-3.076, 1.776, 2.826], [-7.688, -6.216, 4.714], [-6.148, -3.547, 4.724], [-4.612, -0.885, 4.728], [-9.227, -3.552, 4.721], [-7.687, -0.884, 4.73], [-6.153, 1.777, 4.728], [-1.541, -0.892, 4.719], [-3.077, 1.774, 4.721], [-9.228, -1.773, 5.343], [-4.614, -4.433, 5.364], [-3.078, -1.777, 5.358], [-7.683, -4.442, 5.338], [-6.143, -1.771, 5.364], [-4.613, 0.893, 5.359], [-3.079, 3.55, 5.343], [-1.535, 0.884, 5.338], [-7.682, -4.445, 7.221], [-1.532, 0.877, 7.222], [-9.229, -1.774, 7.228], [-3.085, 3.551, 7.23], [-3.082, -1.78, 7.255], [-4.616, 0.901, 7.257], [-4.613, -4.427, 7.264], [-6.138, -1.767, 7.264], [-1.538, 2.66, 7.809], [-7.69, -2.664, 7.813], [-3.07, -0.003, 7.853], [-10.758, -2.672, 7.852], [-6.153, 0.018, 7.88], [-4.623, 2.681, 7.891], [-6.144, -5.33, 7.877], [-4.604, -2.661, 7.936], [-1.538, 2.659, 9.676], [-7.71, -2.666, 9.675], [-3.056, 0.003, 9.738], [-10.754, -2.683, 9.756], [-6.162, 0.029, 9.779], [-4.629, 2.692, 9.812], [-6.156, -5.34, 9.793], [-4.612, -2.66, 9.891], [-6.196, -1.76, 10.313], [-7.709, -4.43, 10.308], [-1.503, 0.901, 10.326], [-4.591, 0.901, 10.34], [-3.063, 3.523, 10.377], [-9.237, -1.814, 10.373], [-4.626, -4.46, 10.517], [-3.08, -1.725, 10.535], [-6.579, -1.622, 12.095], [-8.011, -4.288, 12.145], [-4.216, 0.871, 12.154], [-1.62, 1.08, 12.19], [-2.802, 3.394, 12.274], [-9.012, -1.903, 12.3], [-4.818, -4.815, 12.488], [-3.063, -1.375, 12.554], [-6.413, -3.266, 13.83], [-7.367, -5.915, 13.86], [-5.453, -0.405, 13.822], [-0.765, -0.442, 13.929], [-4.729, 2.341, 13.957], [-4.14, -2.313, 15.053], [-4.938, -5.025, 15.136], [-8.947, -2.359, 15.161], [-2.297, 3.011, 15.128], [-3.212, 0.376, 15.183], [-7.87, -4.207, 15.155], [-6.863, -1.557, 15.142], [-5.99, 1.178, 15.265], [-1.143, 1.212, 15.312], [-2.07, -1.432, 15.418], [-7.247, -5.791, 16.573], [-6.378, -3.151, 16.584], [-5.46, -0.489, 16.602], [-3.54, 4.873, 16.614], [-4.485, 2.184, 16.639], [-2.202, 1.533, 17.457], [-8.962, -3.818, 17.449], [-3.138, -1.148, 17.436], [-8.062, -1.162, 17.432], [-4.063, -3.805, 17.41], [-5.513, 2.496, 18.702], [-1.501, -0.166, 18.687], [-6.442, -0.158, 18.697], [-8.247, -5.5, 18.709], [-7.347, -2.835, 18.709], [-7.094, -7.332, 18.985], [-6.172, -4.667, 18.971], [-3.414, 3.329, 18.996], [-5.264, -2.001, 18.969], [-4.347, 0.653, 18.978], [-1.847, 1.418, 20.168], [-8.621, -3.908, 20.185], [-2.782, -1.236, 20.169], [-7.695, -1.246, 20.177], [-3.708, -3.905, 20.173], [-4.277, 2.149, 21.305], [-0.265, -0.497, 21.318], [-5.194, -0.528, 21.313], [-7.031, -5.844, 21.322], [-6.11, -3.182, 21.329], [-0.645, 1.085, 22.787], [-7.399, -4.262, 22.791], [-1.535, -1.582, 22.76], [-6.467, -1.586, 22.794], [-5.57, 1.065, 22.765], [-3.65, -2.413, 22.514], [-2.738, 0.244, 22.489], [-4.575, -5.09, 22.515], [-1.793, 2.923, 22.508], [-8.552, -2.422, 22.51], [-3.964, 2.057, 24.03], [0.095, -0.583, 24.046], [-4.882, -0.605, 24.079], [-6.692, -5.939, 24.075], [-5.806, -3.269, 24.08]]}}], "notes_on_the_results": {"notes": ["the search could add or remove atoms at the chemical potentials given, as if from a reservoir, and the interface energy includes what that gained; had the two crystals been their only source, with pure elements left over, the same cells would give 3.03 J/m², or less if those elements reacted in turn"]}, "run_times": ["structure search with the learned potential PET-MAD, 2 runs (178 to 232 atoms): 1,245 to 1,396 s each on 16 vCPUs (AMD EPYC).", "r²SCAN relaxation in our DFT code (232 atoms): 418 s on 16 vCPUs (AMD EPYC).", "r²SCAN single point in our DFT code (232 atoms): 2,092 s on 16 vCPUs (AMD EPYC)."]}